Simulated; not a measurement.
{"formula": "C10H6N2O2", "space_group": "P-1", "property": "effective masses", "method": {"name": "r²SCAN+rVV10 without spin–orbit coupling or phonons, as the bare bands' conductivity masses, averaged over each edge's carriers at 300 K", "program": "The DFT code and BoltzTraP2 26.3.1", "known_error": "We have no test on crystals of molecules, whose masses depend strongly on the functional, and whose real carriers often hop as small polarons."}, "notes": ["A carrier's mass is the harmonic mean over directions.", "The distance to the next band is the least at one k-point, among the states within 0.1 eV of the edge.", "Coordinates of k are in the reciprocal axes of the conventional cell.", "The remaining notes are on the crystal's structure and ground state.", "In a crystal of molecules, the gap in r²SCAN+rVV10 was typically 35 to 45% narrower than by G₀W₀ in our tests."], "structure": {"cell": {"a": 7.291, "b": 8.182, "c": 8.199, "alpha": 68.25, "beta": 67.4, "gamma": 73.56}, "sites": [["C", "2i", 0.0049, 0.01, 0.2496], ["C", "2i", 0.1226, 0.1147, 0.623], ["C", "2i", 0.1691, 0.9854, 0.1025], ["C", "2i", 0.2098, 0.3138, -0.0085], ["C", "2i", 0.2404, 0.8199, 0.0623], ["C", "2i", 0.2399, 0.3644, 0.5124], ["C", "2i", 0.2453, 0.531, 0.5212], ["C", "2i", 0.2813, 0.1317, 0.9663], ["C", "2i", 0.2821, 0.1049, 0.4646], ["C", "2i", 0.357, 0.2667, 0.3925], ["H", "2i", 0.0397, 0.8612, 0.7251], ["H", "2i", 0.0612, 0.3647, -0.0274], ["H", "2i", 0.1946, 0.3127, 0.1296], ["H", "2i", 0.3155, 0.4017, 0.8902], ["H", "2i", 0.3379, -0.0066, 0.4085], ["H", "2i", 0.4802, 0.3076, 0.2688], ["O", "2i", 0.0959, 0.2745, 0.6523], ["O", "2i", 0.4221, 0.1022, 0.8335], ["N", "2i", 0.2458, 0.6672, 0.5341], ["N", "2i", 0.3003, 0.6875, 0.0241]], "relaxed_in": "r²SCAN+rVV10", "starting_structure": "a measured one from the Crystallography Open Database"}, "values": {"electron_mass_mₑ": 2.4, "electron_masses_by_direction_mₑ": {"at 22° from the normal to the bc plane": 1.1, "at 18° from the normal to the ac plane": 3.8, "at 17° from c": 20}, "electron_density_of_states_mass_mₑ": 5.4, "effective_density_of_conduction_states_at_300_K_per_cm3": 3.2e+20, "conduction_bottom_at": "near k = (0.3, −0.37, 0.13)", "distance_to_the_next_conduction_band_eV": 0.19, "hole_mass_mₑ": 2.1, "hole_masses_by_direction_mₑ": {"at 17° from [11−1]": 0.98, "at 24° from [1−11]": 4.5, "at 19° from [1−1−1]": 5.8}, "hole_density_of_states_mass_mₑ": 2.6, "effective_density_of_valence_states_at_300_K_per_cm3": 1e+20, "valence_top_at": "zone-boundary point k = (0.5, 0.5, 0.5)", "distance_to_the_next_valence_band_eV": 0.23}, "ground_state": {"method": "r²SCAN+rVV10", "program": "dft", "energy_above_hull_meV_per_atom": 382, "magnetic_order": "none"}, "notes_on_the_results": {"notes": ["The remaining notes are on the crystal's structure and ground state.", "Its volume ends 7% smaller than in the measured structure from which it began. The calculation leaves out thermal and zero-point expansion."]}, "run_times": {"this_property": ["r²SCAN+rVV10 single point with band energies, 6 runs (40 atoms, 24 k-points): from 7 s (bands at 1 k-point) to 26 s (bands at 320 k-points) on 16 vCPUs (AMD EPYC), summing to 1.9 min.", "BoltzTraP2, band interpolation and Boltzmann transport (40 atoms, 6 bands, 608 irreducible k-points): 8 s on 4 vCPUs (AMD EPYC).", "Together these used 30 vCPU-minutes."]}}